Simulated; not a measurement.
{"formula": "ZrCo3", "space_group": "R-3m", "property": "magnetocrystalline anisotropy and orbital moments", "method": {"name": "r²SCAN with spin–orbit coupling, in the projected form, by second variation, summed by tetrahedra, without the spins' canting", "program": "dft", "known_error": "On 20 ferromagnetic metals in our tests, given their measured structures and orders, it had the measured easy direction for 16 and the anisotropy constant within a factor of two for 10, but another order can reverse its sign. r²SCAN has no unique form for spins that can tilt. On 60 random magnets with small cells, in the DFT code but with smearing, older PAW data and coarser k-meshes, the spin–orbit part in its multicollinear form, which we trust less, differed from the projected form's by a median of 21%, and had the other sign for 6."}, "notes": ["The anisotropy field is 2K/M, the magnetic hardness is √(K/μ₀M²), and the bound on the energy product is for a coercivity as large as that field.", "The anisotropy is for 0 K, and includes the dipolar energy. We haven't tested the orbital moments against measurements.", "An element's sites are numbered as they come in the structure.", "The remaining notes are on the crystal's structure and ground state.", "r²SCAN puts the magnetic metals Cr, Fe and Co too low in energy beside many of their compounds, so one that has been made can seem unstable, most of all where that element is among its competing phases.", "r²SCAN can give a metal moments that are too large, or that the real one lacks, and can choose the wrong order."], "values": {"anisotropy_constant_MJ_per_m3": 1.28, "anisotropy_energy_meV_per_magnetic_atom": 0.14, "easy_axis": "c", "direction_is_clear_of_the_k_point_error": true, "anisotropy_field_T": 4.0, "magnetic_hardness_parameter": 1.58, "bound_on_the_energy_product_kJ_per_m3": 127, "spin_magnetisation_T": 0.8, "orbital_moments_μB": {"spins along c": {"Zr1": -0.026, "Zr2": -0.024, "Co1": 0.095, "Co2": 0.102, "Co3": 0.077}, "spins along a": {"Zr1": -0.025, "Zr2": -0.023, "Co1": 0.078, "Co2": 0.078, "Co3": 0.079}}}, "structure": {"cell": {"a": 4.833, "c": 23.769}, "sites": [["Zr", "3a", 0, 0, 0], ["Zr", "6c", 0, 0, 0.1401], ["Co", "3b", 0, 0, 0.5], ["Co", "6c", 0, 0, 0.3308], ["Co", "18h", 0.1682, 0.8318, 0.2502]], "relaxed_in": "r²SCAN", "starting_structure": "a calculated one from the Alexandria database"}, "ground_state": {"method": "r²SCAN", "program": "dft", "energy_above_hull_meV_per_atom": 49, "magnetic_order": "ferromagnetic"}, "notes_on_the_results": {"notes": ["Spin–orbit coupling is added to the collinear state by second variation. In r²SCAN the spin moments within atomic spheres are Zr1 −0.40, Zr2 −0.39, Co1 1.51, Co2 1.68, Co3 1.55 μB. The magnetic atoms are taken to be those of Co1, Co2 and Co3.", "The easy axis is c. Spins at right angles to it, along a, cost 0.142 meV per magnetic atom more, so K = 1.28 MJ/m³, to within about 0.02 from the k-points and how they are summed.", "In meV per magnetic atom, the energy along a less that along c is made of +0.134 from spin–orbit coupling in second variation with smearing, +0.001 from removing the smearing and +0.007 from the dipolar fields between the atoms (without a sample's shape). Half the change in each element's spin–orbit energy is Zr +0.013, Co +0.118. That splits what two elements cause together equally between them, and would add up to the first part if second order were exact.", "Orbital moments are means over a site's atoms, projected on orthogonalised (Löwdin) atomic orbitals, in second variation, and positive where parallel to the atom's spin.", "The dipolar part is summed over the spin density of the run without spin–orbit coupling. It leaves out each atom's field on itself, taking an atom to be all the points that lie nearest to it. With touching spheres as the atoms, it would be +0.008 meV per magnetic atom, in place of +0.007.", "In its projected form, r²SCAN sees the spin density only along the direction that is being tested, so a tilt of the spins away from that direction has no exchange field. Symmetry lets the spins cant when they lie along some of these directions. The projected form leaves out the energy of that canting, which can exceed the whole anisotropy, and reverse its sign.", "By the DFT code's own check, the state without spin–orbit coupling may be unstable. No lower one was sought, and it could have another anisotropy.", "The finest k-mesh has 2,048 points. The directions' energies are summed on it by tetrahedra, which have no smearing but converge more slowly with the k-mesh. The density, the spin and orbital moments and the elements' shares have a Gaussian smearing of 0.1 eV. The PAW data and the cutoff, of 561 eV, are the defaults of the DFT code."]}, "run_times": {"this_property": ["r²SCAN single point (12 atoms, 256 k-points, spin-polarised): 37 s on 4 vCPUs (Intel Xeon).", "NumPy and SciPy, dipolar sum over the spin density: 7 s on 4 vCPUs (Intel Xeon).", "r²SCAN single point with force-theorem magnetic anisotropy, continued from the converged state (12 atoms, 256 k-points, 2,048-point k-mesh for the non-self-consistent bands, spin-polarised): 4.1 min on 4 vCPUs (Intel Xeon).", "Together these used 19 vCPU-minutes."]}}